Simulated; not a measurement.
{"material": "amorphous Ti₀.₇Si₀.₃O₂ on InAlAs₂", "family": "amorphous insulators on silicon, germanium and other cubic channels", "design": {"channel": "InAlAs2", "host": "Ti", "guest": "Si", "share": 0.3, "nitrogen": 0}, "what": "one periodic stack of amorphous Ti₀.₇Si₀.₃O₂ and InAlAs₂(001), with two interfaces", "formula": "Al24In24Ti35As40O112Si15", "method": "A stack is periodic, with two abrupt interfaces on InAlAs₂(001), and has no native oxide, interlayer, hydrogen or fixed charge. Both of the channel's faces end in Al and In. The insulator has just enough extra anions to take the electrons of the faces' cut bonds. The channel is an unstrained, ordered cell of eight atoms, and not a random alloy. The insulator was melted and quenched between the faces by the learned potential PET-MAD, with every mass set to 25 u, under restraints that keep the channel whole, its back bonds free of anions, the anions apart and the film unpolarised. Then r²SCAN relaxed it for up to about eight steps at one k-point, with the channel's inner planes held, and lined up the two sides by the potentials at their atoms. The insulator's edges are medians over 6 cells of the glass alone, which PET-MAD quenched and r²SCAN relaxed. They are from PBE0 with 1/ε∞ of exact exchange, in one snapshot of PET-MAD's zero-point and 300 K vibrations. The channel's edges are HSE06's at r²SCAN's lattice, with the valence edge raised as spin–orbit coupling raises r²SCAN's. The code is our DFT code, but for the channel's lattice and spin–orbit shift and the glass's ε∞, which are VASP's.", "check_against_measurements": {"summary": "This method failed its check, against internal photoemission from one group on 12 channels and photoemission from seven groups on silicon. Between channels, a change in the insulator's conduction edge over the channel's valence edge was 0.68 eV off (root mean square), where 0.5 was allowed and predicting no change gives 0.70. A change of insulator was 0.69 eV off for electrons, against 0.64, and 0.87 for holes, against 0.92. Without silica, both were about twice as far off as predicting no change. Against internal photoemission, the conduction edges of insulators other than silica lay 0.5 eV too low on silicon, on average, and 0.5 eV too high on germanium. Barriers for holes were 0.7 eV too high on average, and Al₂O₃'s and HfO₂'s on silicon 0.9 to 2.3 eV too high. Nine of the alloy channels weren't compared, SiGe among them. The channel's gap, which the barrier for electrons subtracts, is unchecked, as are the density, the permittivity and the bonds.", "properties": {}}, "caveats": ["The potential feels no long-range field, and it sets where the ions near the interface end up, and so the interface's dipole. Melting eight pairs again in r²SCAN moved their mean barriers by up to 0.7 eV, and the standard errors leave that out.", "A stack has a gap if r²SCAN gives it over 0.3 eV at its one k-point. The others are averaged in, and the mean is unsound if they are the majority.", "By our own rule, a cell is partly crystallised if its cations' strongest Bragg peak is over half a perfect crystal's. Glassy ones have 0.15 to 0.4 of it, and some lie between.", "The hybrid's gaps of these glasses can miss those of real films by about 2 eV either way. Silica's is 9.9 eV against a measured 8.9 (Afanas'ev and Stesmans, 2000)."], "this_stack": {"electron_barrier_ev": 1.2, "hole_barrier_ev": 3.338, "r2scan_gap_at_one_k_point_ev": 1.446}, "mean_of_all_stacks": {"electron_barrier_ev": 0.887, "hole_barrier_ev": 3.653, "percent_with_a_gap": 100.0}, "partly_crystallised": false, "strongest_bragg_peak_of_the_cations": 0.16, "mean_atom_of_the_channel_faces": {"bonds_to_insulator_anions": 2.062, "bonds_to_insulator_cations": 0.188, "bonds_along_the_face": 0.0, "share_with_under_four_bonds": 0.0}, "largest_force_left_ev_angstrom": 0.207, "quench_ps": 13.8, "structure_from_learned_potential": {"lattice_angstrom": [[11.771, 0.0, 0.0], [0.0, 11.771, 0.0], [0.0, 0.0, 34.481]], "sites_fractional": [["Al", 0.9713, 0.0169, 0.4402], ["In", 0.2509, 0.2495, 0.4159], ["Al", 0.0106, 0.4827, 0.4273], ["In", 0.2768, 0.7932, 0.426], ["Al", 0.528, 0.964, 0.431], ["In", 0.7638, 0.2826, 0.4135], ["Al", 0.4585, 0.5074, 0.4321], ["In", 0.7748, 0.775, 0.4249], ["As", 0.119, 0.3781, 0.3774], ["As", 0.4039, 0.1109, 0.3873], ["As", 0.1083, 0.8918, 0.3885], ["As", 0.3799, 0.637, 0.3833], ["As", 0.5986, 0.396, 0.3856], ["As", 0.8923, 0.129, 0.3819], ["As", 0.6259, 0.8683, 0.3783], ["As", 0.8998, 0.627, 0.3878], ["Al", 0.0017, 0.2504, 0.3388], ["In", 0.2513, 0.0008, 0.3431], ["Al", 0.0099, 0.7564, 0.3436], ["In", 0.2562, 0.5082, 0.3393], ["Al", 0.5015, 0.2498, 0.343], ["In", 0.7555, 0.0057, 0.34], ["Al", 0.5018, 0.7489, 0.3399], ["In", 0.7536, 0.5097, 0.3434], ["As", 0.1142, 0.125, 0.2987], ["As", 0.3858, 0.375, 0.2987], ["As", 0.1142, 0.625, 0.2987], ["As", 0.3858, 0.875, 0.2987], ["As", 0.6142, 0.125, 0.2987], ["As", 0.8858, 0.375, 0.2987], ["As", 0.6142, 0.625, 0.2987], ["As", 0.8858, 0.875, 0.2987], ["Al", 0.0, 0.0, 0.256], ["In", 0.25, 0.25, 0.256], ["Al", 0.0, 0.5, 0.256], ["In", 0.25, 0.75, 0.256], ["Al", 0.5, 0.0, 0.256], ["In", 0.75, 0.25, 0.256], ["Al", 0.5, 0.5, 0.256], ["In", 0.75, 0.75, 0.256], ["As", 0.1142, 0.375, 0.2134], ["As", 0.3858, 0.125, 0.2134], ["As", 0.1142, 0.875, 0.2134], ["As", 0.3858, 0.625, 0.2134], ["As", 0.6142, 0.375, 0.2134], ["As", 0.8858, 0.125, 0.2134], ["As", 0.6142, 0.875, 0.2134], ["As", 0.8858, 0.625, 0.2134], ["Al", 0.0, 0.25, 0.1707], ["In", 0.25, 0.0, 0.1707], ["Al", 0.0, 0.75, 0.1707], ["In", 0.25, 0.5, 0.1707], ["Al", 0.5, 0.25, 0.1707], ["In", 0.75, 0.0, 0.1707], ["Al", 0.5, 0.75, 0.1707], ["In", 0.75, 0.5, 0.1707], ["As", 0.1142, 0.125, 0.128], ["As", 0.3858, 0.375, 0.128], ["As", 0.1142, 0.625, 0.128], ["As", 0.3858, 0.875, 0.128], ["As", 0.6142, 0.125, 0.128], ["As", 0.8858, 0.375, 0.128], ["As", 0.6142, 0.625, 0.128], ["As", 0.8858, 0.875, 0.128], ["Al", 0.9997, 0.0006, 0.0835], ["In", 0.2526, 0.2482, 0.0837], ["Al", 0.0056, 0.4933, 0.0871], ["In", 0.2471, 0.7523, 0.0848], ["Al", 0.4925, 0.0075, 0.0878], ["In", 0.7484, 0.2502, 0.0839], ["Al", 0.4968, 0.5053, 0.0847], ["In", 0.7432, 0.7562, 0.0863], ["As", 0.1216, 0.3794, 0.0407], ["As", 0.3845, 0.1198, 0.0409], ["As", 0.1002, 0.861, 0.0397], ["As", 0.393, 0.6412, 0.0412], ["As", 0.6018, 0.3726, 0.0428], ["As", 0.8923, 0.1325, 0.0403], ["As", 0.6146, 0.8961, 0.0485], ["As", 0.8741, 0.6099, 0.0512], ["Al", 0.9813, 0.2796, 0.9969], ["In", 0.2527, 0.9807, 0.002], ["Al", 0.978, 0.715, 0.0028], ["In", 0.2421, 0.5294, 0.0013], ["Al", 0.5242, 0.227, 0.9967], ["In", 0.7343, 0.0249, 0.0012], ["Al", 0.5054, 0.7864, 0.0016], ["In", 0.754, 0.4825, 0.0042], ["O", 0.9248, 0.3953, 0.5128], ["O", 0.0171, 0.2442, 0.8141], ["O", 0.8665, 0.2987, 0.6724], ["O", 0.5618, 0.2443, 0.5732], ["O", 0.8882, 0.1173, 0.4717], ["O", 0.1051, 0.6354, 0.7341], ["O", 0.3229, 0.3643, 0.5205], ["O", 0.2968, 0.1982, 0.4743], ["O", 0.3657, 0.8941, 0.6001], ["O", 0.4314, 0.0263, 0.6599], ["O", 0.317, 0.8426, 0.6912], ["Ti", 0.0013, 0.5037, 0.9461], ["Si", 0.2414, 0.3935, 0.6781], ["O", 0.1237, 0.8523, 0.7542], ["O", 0.716, 0.3906, 0.5434], ["Si", 0.4034, 0.9233, 0.9293], ["Ti", 0.3093, 0.9399, 0.6514], ["Si", 0.2853, 0.4506, 0.5542], ["Ti", 0.1776, 0.7889, 0.8836], ["Ti", 0.1484, 0.1355, 0.4989], ["Ti", 0.6184, 0.7419, 0.6732], ["O", 0.6455, 0.5881, 0.6691], ["Si", 0.9524, 0.6496, 0.5659], ["Ti", 0.7818, 0.7384, 0.7741], ["O", 0.8612, 0.9164, 0.4489], ["Ti", 0.3258, 0.0441, 0.5743], ["O", 0.3345, 0.1973, 0.585], ["Si", 0.3831, 0.1986, 0.9243], ["O", 0.9025, 0.7696, 0.5806], ["Ti", 0.6904, 0.0212, 0.715], ["Si", 0.0917, 0.4995, 0.735], ["O", 0.7064, 0.5086, 0.9478], ["O", 0.4428, 0.2685, 0.9586], ["O", 0.6387, 0.1077, 0.7549], ["O", 0.9244, 0.7462, 0.7564], ["O", 0.4481, 0.2277, 0.8007], ["O", 0.401, 0.4348, 0.8049], ["Si", 0.8891, 0.3735, 0.7109], ["O", 0.5224, 0.9913, 0.8126], ["O", 0.6441, 0.1589, 0.9851], ["Ti", 0.524, 0.7453, 0.4859], ["O", 0.4491, 0.2648, 0.7246], ["O", 0.7215, 0.7305, 0.9133], ["O", 0.5954, 0.9022, 0.7002], ["O", 0.6942, 0.5104, 0.8628], ["O", 0.1516, 0.4376, 0.6464], ["O", 0.0373, 0.6734, 0.5303], ["Ti", 0.4488, 0.8548, 0.7199], ["O", 0.2086, 0.4403, 0.7207], ["O", 0.0996, 0.5413, 0.4614], ["O", 0.7714, 0.18, 0.6007], ["O", 0.9366, 0.0322, 0.5839], ["O", 0.2281, 0.744, 0.4796], ["Si", 0.123, 0.1732, 0.8319], ["O", 0.4903, 0.0318, 0.566], ["O", 0.0605, 0.446, 0.7771], ["O", 0.8456, 0.5687, 0.5535], ["O", 0.914, 0.3718, 0.4362], ["O", 0.6302, 0.3704, 0.7959], ["Ti", 0.1374, 0.1318, 0.6504], ["O", 0.2341, 0.2534, 0.6769], ["O", 0.9093, 0.3633, 0.5849], ["O", 0.4268, 0.236, 0.8816], ["O", 0.8353, 0.9734, 0.7175], ["O", 0.2083, 0.0322, 0.6159], ["O", 0.8602, 0.7418, 0.9742], ["O", 0.6645, 0.7606, 0.4719], ["O", 0.2953, 0.8637, 0.9089], ["O", 0.675, 0.9529, 0.5874], ["Si", 0.2424, 0.518, 0.9089], ["O", 0.0651, 0.6149, 0.9783], ["Ti", 0.1211, 0.9244, 0.8004], ["Ti", 0.1224, 0.1367, 0.9267], ["O", 0.5244, 0.8922, 0.9102], ["Ti", 0.4988, 0.1007, 0.7767], ["Ti", 0.9486, 0.1842, 0.5802], ["O", 0.0166, 0.0604, 0.6679], ["O", 0.1625, 0.073, 0.8021], ["O", 0.3802, 0.4318, 0.5879], ["O", 0.3702, 0.4376, 0.6699], ["O", 0.2397, 0.0537, 0.6866], ["O", 0.4058, 0.8734, 0.9752], ["Ti", 0.5236, 0.8698, 0.583], ["O", 0.9191, 0.2951, 0.7482], ["O", 0.1979, 0.8351, 0.8344], ["O", 0.3714, 0.3895, 0.4451], ["O", 0.1597, 0.4058, 0.5676], ["O", 0.6989, 0.128, 0.5262], ["Si", 0.0435, 0.7586, 0.733], ["O", 0.6883, 0.1266, 0.6759], ["O", 0.0227, 0.8139, 0.8874], ["O", 0.2014, 0.6382, 0.8896], ["Si", 0.7373, 0.7822, 0.9595], ["O", 0.7224, 0.7116, 0.72], ["O", 0.9921, 0.4625, 0.7046], ["Ti", 0.0591, 0.4232, 0.605], ["Ti", 0.1575, 0.6287, 0.5006], ["O", 0.9093, 0.5549, 0.909], ["O", 0.019, 0.2109, 0.9555], ["O", 0.2476, 0.2239, 0.9274], ["Ti", 0.6737, 0.5575, 0.7196], ["O", 0.8331, 0.7358, 0.8279], ["Si", 0.5625, 0.8637, 0.8005], ["Ti", 0.9409, 0.2759, 0.4804], ["O", 0.3112, 0.4421, 0.8783], ["O", 0.397, 0.0605, 0.9319], ["O", 0.5115, 0.2823, 0.4907], ["O", 0.0992, 0.0295, 0.4676], ["O", 0.2665, 0.573, 0.5351], ["Si", 0.9689, 0.3471, 0.7889], ["O", 0.9166, 0.4076, 0.9799], ["O", 0.4921, 0.7174, 0.7005], ["O", 0.4435, 0.8553, 0.4525], ["Ti", 0.9282, 0.9326, 0.6777], ["O", 0.0191, 0.1871, 0.5323], ["Si", 0.3791, 0.3071, 0.4839], ["Ti", 0.7381, 0.246, 0.6488], ["Ti", 0.9023, 0.8482, 0.854], ["Ti", 0.7289, 0.4716, 0.8134], ["O", 0.0911, 0.1196, 0.8737], ["Ti", 0.4992, 0.3676, 0.6857], ["O", 0.4642, 0.8182, 0.7711], ["O", 0.5803, 0.7926, 0.8406], ["O", 0.8047, 0.927, 0.5282], ["O", 0.0877, 0.2566, 0.4658], ["O", 0.7323, 0.9165, 0.9539], ["O", 0.1589, 0.0136, 0.9537], ["O", 0.6263, 0.3524, 0.6531], ["O", 0.5415, 0.4614, 0.7288], ["Ti", 0.4394, 0.2918, 0.6015], ["O", 0.518, 0.7902, 0.5385], ["O", 0.0163, 0.571, 0.5988], ["Ti", 0.6392, 0.1023, 0.5733], ["O", 0.0589, 0.2318, 0.6145], ["O", 0.2408, 0.0488, 0.5327], ["O", 0.2259, 0.2638, 0.8345], ["O", 0.6275, 0.7277, 0.981], ["O", 0.446, 0.2372, 0.6525], ["Ti", 0.6484, 0.8491, 0.8834], ["Ti", 0.651, 0.2801, 0.5136], ["O", 0.6359, 0.0133, 0.4608], ["Ti", 0.7727, 0.0071, 0.4864], ["O", 0.9762, 0.9268, 0.817], ["O", 0.7725, 0.9275, 0.8707], ["O", 0.7106, 0.5929, 0.7793], ["O", 0.8687, 0.4101, 0.8127], ["O", 0.7469, 0.2847, 0.4747], ["Ti", 0.4905, 0.3634, 0.7732], ["Si", 0.8453, 0.4326, 0.5489], ["O", 0.6858, 0.8635, 0.7786], ["O", 0.1237, 0.45, 0.9226], ["O", 0.015, 0.8083, 0.6902], ["O", 0.3112, 0.5408, 0.9484], ["Ti", 0.8389, 0.9096, 0.583], ["O", 0.5712, 0.7857, 0.6241], ["O", 0.4896, 0.6007, 0.4695], ["Ti", 0.3568, 0.3296, 0.8457], ["Ti", 0.3727, 0.1402, 0.6923], ["Ti", 0.7558, 0.5704, 0.9058], ["O", 0.4179, 0.039, 0.7356], ["O", 0.7781, 0.4477, 0.7207], ["O", 0.8353, 0.9017, 0.6391]]}, "structure_after_r2scan": {"lattice_angstrom": [[11.771, 0.0, 0.0], [0.0, 11.771, 0.0], [0.0, 0.0, 34.481]], "sites_fractional": [["Al", 0.9671, 0.0095, 0.4415], ["In", 0.258, 0.2421, 0.4132], ["Al", 0.0043, 0.4738, 0.428], ["In", 0.2703, 0.7819, 0.4287], ["Al", 0.5245, 0.9536, 0.4329], ["In", 0.7546, 0.2748, 0.4146], ["Al", 0.4539, 0.4977, 0.4345], ["In", 0.7717, 0.7665, 0.4248], ["As", 0.1172, 0.3711, 0.3792], ["As", 0.4078, 0.1043, 0.386], ["As", 0.1067, 0.8857, 0.39], ["As", 0.377, 0.6302, 0.3853], ["As", 0.5947, 0.3928, 0.3862], ["As", 0.8885, 0.1255, 0.3835], ["As", 0.6232, 0.8628, 0.3793], ["As", 0.8985, 0.6213, 0.3881], ["Al", 0.9986, 0.247, 0.3394], ["In", 0.2482, 0.9966, 0.3433], ["Al", 0.0079, 0.7537, 0.3436], ["In", 0.2523, 0.5043, 0.34], ["Al", 0.5009, 0.2483, 0.3423], ["In", 0.7521, 0.0019, 0.3405], ["Al", 0.4975, 0.7446, 0.3406], ["In", 0.7507, 0.5061, 0.3434], ["As", 0.1142, 0.125, 0.2987], ["As", 0.3858, 0.375, 0.2987], ["As", 0.1142, 0.625, 0.2987], ["As", 0.3858, 0.875, 0.2987], ["As", 0.6142, 0.125, 0.2987], ["As", 0.8858, 0.375, 0.2987], ["As", 0.6142, 0.625, 0.2987], ["As", 0.8858, 0.875, 0.2987], ["Al", 0.0, 0.0, 0.256], ["In", 0.25, 0.25, 0.256], ["Al", 0.0, 0.5, 0.256], ["In", 0.25, 0.75, 0.256], ["Al", 0.5, 0.0, 0.256], ["In", 0.75, 0.25, 0.256], ["Al", 0.5, 0.5, 0.256], ["In", 0.75, 0.75, 0.256], ["As", 0.1142, 0.375, 0.2134], ["As", 0.3858, 0.125, 0.2134], ["As", 0.1142, 0.875, 0.2134], ["As", 0.3858, 0.625, 0.2134], ["As", 0.6142, 0.375, 0.2134], ["As", 0.8858, 0.125, 0.2134], ["As", 0.6142, 0.875, 0.2134], ["As", 0.8858, 0.625, 0.2134], ["Al", 0.0, 0.25, 0.1707], ["In", 0.25, 0.0, 0.1707], ["Al", 0.0, 0.75, 0.1707], ["In", 0.25, 0.5, 0.1707], ["Al", 0.5, 0.25, 0.1707], ["In", 0.75, 0.0, 0.1707], ["Al", 0.5, 0.75, 0.1707], ["In", 0.75, 0.5, 0.1707], ["As", 0.1142, 0.125, 0.128], ["As", 0.3858, 0.375, 0.128], ["As", 0.1142, 0.625, 0.128], ["As", 0.3858, 0.875, 0.128], ["As", 0.6142, 0.125, 0.128], ["As", 0.8858, 0.375, 0.128], ["As", 0.6142, 0.625, 0.128], ["As", 0.8858, 0.875, 0.128], ["Al", 0.9992, 0.0014, 0.083], ["In", 0.2509, 0.2498, 0.0837], ["Al", 0.0043, 0.4944, 0.0861], ["In", 0.247, 0.7521, 0.0846], ["Al", 0.4935, 0.0067, 0.0874], ["In", 0.7496, 0.2496, 0.0839], ["Al", 0.4966, 0.5065, 0.0843], ["In", 0.7438, 0.7555, 0.0863], ["As", 0.1208, 0.3801, 0.0393], ["As", 0.3846, 0.121, 0.0412], ["As", 0.0999, 0.8615, 0.0391], ["As", 0.3932, 0.6428, 0.0399], ["As", 0.6035, 0.3732, 0.0429], ["As", 0.8922, 0.1333, 0.0388], ["As", 0.6162, 0.8952, 0.0476], ["As", 0.8727, 0.6111, 0.0496], ["Al", 0.9813, 0.2809, 0.9951], ["In", 0.2545, 0.9814, 0.002], ["Al", 0.9768, 0.7178, 0.0017], ["In", 0.242, 0.5301, 0.9997], ["Al", 0.5234, 0.2289, 0.9978], ["In", 0.7319, 0.027, 0.9996], ["Al", 0.5057, 0.7885, 0.0003], ["In", 0.7535, 0.4825, 0.0026], ["O", 0.9171, 0.3752, 0.5163], ["O", 0.0312, 0.2533, 0.816], ["O", 0.8866, 0.296, 0.6752], ["O", 0.5528, 0.2317, 0.5802], ["O", 0.8814, 0.1069, 0.4739], ["O", 0.1404, 0.6275, 0.7325], ["O", 0.2903, 0.3262, 0.5212], ["O", 0.2932, 0.1784, 0.4707], ["O", 0.3673, 0.8733, 0.6005], ["O", 0.4393, 0.9981, 0.6612], ["O", 0.3493, 0.8004, 0.689], ["Ti", 0.9994, 0.5071, 0.9449], ["Si", 0.2555, 0.3647, 0.6772], ["O", 0.1355, 0.8481, 0.7517], ["O", 0.7117, 0.3689, 0.5477], ["Si", 0.4071, 0.9322, 0.9278], ["Ti", 0.32, 0.9093, 0.6542], ["Si", 0.2708, 0.4248, 0.5533], ["Ti", 0.1837, 0.7977, 0.8809], ["Ti", 0.1471, 0.1249, 0.5006], ["Ti", 0.6839, 0.7574, 0.6654], ["O", 0.7069, 0.6044, 0.6621], ["Si", 0.9482, 0.6279, 0.5721], ["Ti", 0.8052, 0.7397, 0.7728], ["O", 0.8557, 0.9096, 0.45], ["Ti", 0.3245, 0.0269, 0.5777], ["O", 0.3287, 0.1756, 0.5952], ["Si", 0.3856, 0.2078, 0.9253], ["O", 0.8958, 0.7498, 0.5845], ["Ti", 0.7111, 0.9919, 0.7244], ["Si", 0.1187, 0.4922, 0.7337], ["O", 0.7042, 0.5095, 0.9459], ["O", 0.4386, 0.2758, 0.9611], ["O", 0.652, 0.0967, 0.7569], ["O", 0.953, 0.717, 0.7597], ["O", 0.4756, 0.2317, 0.8043], ["O", 0.4264, 0.4385, 0.8063], ["Si", 0.9032, 0.3805, 0.7121], ["O", 0.5271, 0.9855, 0.8105], ["O", 0.6409, 0.1602, 0.9835], ["Ti", 0.523, 0.7361, 0.4871], ["O", 0.4694, 0.2579, 0.73], ["O", 0.7223, 0.735, 0.9123], ["O", 0.6125, 0.8891, 0.7005], ["O", 0.7005, 0.5159, 0.8599], ["O", 0.1628, 0.4073, 0.6465], ["O", 0.0369, 0.6494, 0.5373], ["Ti", 0.4835, 0.8027, 0.7174], ["O", 0.2315, 0.4257, 0.7184], ["O", 0.0877, 0.5315, 0.4637], ["O", 0.7688, 0.1638, 0.6064], ["O", 0.9261, 0.007, 0.591], ["O", 0.2165, 0.7326, 0.482], ["Si", 0.1361, 0.1745, 0.8307], ["O", 0.4893, 0.0192, 0.5704], ["O", 0.089, 0.4432, 0.7765], ["O", 0.8427, 0.5459, 0.5587], ["O", 0.9058, 0.3645, 0.4381], ["O", 0.6602, 0.3731, 0.7936], ["Ti", 0.142, 0.0968, 0.6526], ["O", 0.2451, 0.2248, 0.6794], ["O", 0.9082, 0.3388, 0.5882], ["O", 0.4372, 0.2503, 0.884], ["O", 0.8598, 0.9391, 0.7244], ["O", 0.2057, 0.0001, 0.6172], ["O", 0.8594, 0.7516, 0.9738], ["O", 0.6624, 0.7533, 0.4722], ["O", 0.2978, 0.8745, 0.9071], ["O", 0.6763, 0.9428, 0.5895], ["Si", 0.2404, 0.5242, 0.9065], ["O", 0.063, 0.6173, 0.9769], ["Ti", 0.1269, 0.9263, 0.7972], ["Ti", 0.1267, 0.1409, 0.9254], ["O", 0.525, 0.9021, 0.9063], ["Ti", 0.5097, 0.1035, 0.777], ["Ti", 0.9511, 0.1626, 0.584], ["O", 0.0176, 0.0246, 0.6684], ["O", 0.1655, 0.0757, 0.7988], ["O", 0.3686, 0.4075, 0.5856], ["O", 0.3847, 0.3981, 0.6632], ["O", 0.2469, 0.0206, 0.6873], ["O", 0.4104, 0.8786, 0.973], ["Ti", 0.5235, 0.8584, 0.5847], ["O", 0.9293, 0.3061, 0.7508], ["O", 0.206, 0.8405, 0.8314], ["O", 0.3686, 0.3784, 0.4485], ["O", 0.1425, 0.3951, 0.5689], ["O", 0.6943, 0.1167, 0.5307], ["Si", 0.0645, 0.7428, 0.7336], ["O", 0.7315, 0.0957, 0.6844], ["O", 0.0302, 0.8251, 0.8862], ["O", 0.2049, 0.6468, 0.8873], ["Si", 0.7356, 0.7857, 0.9585], ["O", 0.7597, 0.7192, 0.7184], ["O", 0.0126, 0.4621, 0.705], ["Ti", 0.0538, 0.4044, 0.6099], ["Ti", 0.1499, 0.6139, 0.5028], ["O", 0.907, 0.565, 0.909], ["O", 0.0207, 0.2145, 0.9533], ["O", 0.2496, 0.2317, 0.9257], ["Ti", 0.6883, 0.573, 0.7141], ["O", 0.8454, 0.7422, 0.8274], ["Si", 0.5778, 0.8611, 0.7994], ["Ti", 0.9321, 0.266, 0.4804], ["O", 0.3077, 0.4484, 0.8752], ["O", 0.4008, 0.0693, 0.9313], ["O", 0.4981, 0.2683, 0.4974], ["O", 0.0927, 0.0195, 0.47], ["O", 0.2648, 0.5448, 0.5315], ["Si", 0.9874, 0.3572, 0.7902], ["O", 0.9147, 0.4082, 0.9779], ["O", 0.5497, 0.6771, 0.7039], ["O", 0.4404, 0.8447, 0.4544], ["Ti", 0.9271, 0.9002, 0.6799], ["O", 0.0197, 0.1601, 0.5376], ["Si", 0.3676, 0.2884, 0.4855], ["Ti", 0.76, 0.2216, 0.6569], ["Ti", 0.9122, 0.8579, 0.8522], ["Ti", 0.7487, 0.4827, 0.8115], ["O", 0.1041, 0.1175, 0.8719], ["Ti", 0.5164, 0.3474, 0.69], ["O", 0.4871, 0.8003, 0.7706], ["O", 0.6034, 0.7964, 0.8401], ["O", 0.8062, 0.9118, 0.5294], ["O", 0.0798, 0.2471, 0.4709], ["O", 0.7246, 0.9194, 0.951], ["O", 0.1651, 0.0207, 0.9533], ["O", 0.6502, 0.3262, 0.6629], ["O", 0.5594, 0.4563, 0.7264], ["Ti", 0.4297, 0.2782, 0.609], ["O", 0.5217, 0.7812, 0.5398], ["O", 0.0077, 0.5519, 0.6067], ["Ti", 0.6368, 0.0963, 0.5793], ["O", 0.0606, 0.2029, 0.6181], ["O", 0.2454, 0.0442, 0.5347], ["O", 0.2465, 0.2567, 0.832], ["O", 0.6268, 0.7286, 0.9796], ["O", 0.4688, 0.2074, 0.6578], ["Ti", 0.6584, 0.8613, 0.8839], ["Ti", 0.6436, 0.2649, 0.5161], ["O", 0.6312, 0.0051, 0.4632], ["Ti", 0.7681, 0.9968, 0.4878], ["O", 0.9801, 0.9299, 0.8122], ["O", 0.7843, 0.9364, 0.8696], ["O", 0.7239, 0.6037, 0.7772], ["O", 0.8936, 0.4319, 0.8134], ["O", 0.7339, 0.2719, 0.4758], ["Ti", 0.5157, 0.3649, 0.7748], ["Si", 0.8413, 0.4102, 0.5534], ["O", 0.6999, 0.8701, 0.7757], ["O", 0.1203, 0.458, 0.9191], ["O", 0.0228, 0.7838, 0.6904], ["O", 0.3088, 0.5439, 0.9462], ["Ti", 0.8306, 0.8909, 0.5818], ["O", 0.5794, 0.7792, 0.6267], ["O", 0.4872, 0.5923, 0.4713], ["Ti", 0.3692, 0.3354, 0.8459], ["Ti", 0.3816, 0.1157, 0.6932], ["Ti", 0.7539, 0.5745, 0.9046], ["O", 0.4207, 0.0429, 0.7382], ["O", 0.7938, 0.4594, 0.719], ["O", 0.8091, 0.8515, 0.6477]]}, "definitions": "The barrier for holes is the channel's valence edge less the insulator's, and that for electrons is the insulator's conduction edge less the channel's. By our own rule, the glass's valence edge passes over one filled level for every 20 anions, which in oxides usually puts it 0.2 to 0.7 eV under the highest, and with nitrogen can put it further. Its conduction edge passes over up to as many empty levels that are spread over fewer than ten atoms.", "run_times": ["r²SCAN and HSE06 on the channel's crystal in our DFT code (8 atoms): 322 s on 16 vCPUs (Intel Xeon).", "melt, quench and vibrations of the glass with PET-MAD, 6 runs (108 atoms): 1,566 to 6,342 s each on 4 vCPUs (AMD EPYC, Intel Xeon).", "r²SCAN relaxation of the glass in our DFT code, 6 runs (108 atoms): 240 to 844 s each on 16 vCPUs (AMD EPYC, Intel Xeon).", "levels of the glass in our DFT code, once with HSE06 and twice with dielectric-dependent PBE0, 6 runs (108 atoms): 323 to 597 s each on 16 vCPUs (AMD EPYC, Intel Xeon).", "melt and quench of the insulator on the channel with PET-MAD, 10 runs (250 atoms): 665 to 2,977 s each on 16 vCPUs (AMD EPYC, Intel Xeon).", "r²SCAN relaxation of the stack in our DFT code, 10 runs (250 atoms): 241 to 758 s each on 16 vCPUs (AMD EPYC, Intel Xeon)."]}